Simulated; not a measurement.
{"formula": "PdAg4Au5", "space_group": "P-1", "property": "orbital make-up of the electronic states", "method": {"name": "r²SCAN, with Löwdin's projections of the states", "program": "our DFT code", "known_error": "In our tests on 61 crystals, our DFT code and VASP agreed within 0.05 eV on a centre and 1 point on a share nine times in ten, but another choice of orbitals often changes a share by 10 to 60% of itself, and typically moves a centre by 0.1 eV, or by 0.3 for an early metal's d and 0.7 for a metal's p."}, "notes": ["Our DFT code projects the states on free atoms' orbitals, made orthogonal by Löwdin's method, and our own script averages over energy, so counts and shares are approximate.", "A shell's centre is the mean energy of the middle 80% of its filled states, over all its element's atoms, and its marks are the means around their 10% and 90% points. Its count includes its share of the bonds, so a formally empty shell has one too.", "Energies are from the Fermi level, and states are counted down to −12 eV. A shell may have gaps between its marks, so its centre is a mean and needn't be a level. Weight in a distant band can pull a mark far out, and the centre too.", "Densities of states are of both spins, and are converged to about 5%, except beside narrow peaks and in dips. Those at the Fermi level are averaged over about 0.1 eV, so beside a steep edge they take in its tail.", "These states are calculated without spin–orbit coupling, which would split Au 5d."], "caution": "Some of these results are doubtful; see the notes after them.", "structure": {"cell": {"a": 5.001, "b": 5.019, "c": 7.65, "alpha": 70.88, "beta": 70.91, "gamma": 80.5}, "sites": [["Pd", "1a", 0, 0, 0], ["Ag", "2i", 0.0994, 0.5018, 0.2981], ["Ag", "2i", 0.297, 0.4994, 0.9019], ["Au", "1h", 0.5, 0.5, 0.5], ["Au", "2i", 0.1982, 0.9989, 0.6039], ["Au", "2i", 0.4005, 0.0007, 0.1967]], "relaxed_in": "r²SCAN", "starting_structure": "a calculated one from the Alexandria database"}, "values": {"filled_shells": {"Pd 4d": {"electrons_per_atom": 9.5, "centre_eV": -2.21, "lower_mark_eV": -4.8, "upper_mark_eV": -1.1}, "Ag 4d": {"electrons_per_atom": 9.9, "centre_eV": -4.64, "lower_mark_eV": -6.2, "upper_mark_eV": -2.9}, "Au 5d": {"electrons_per_atom": 9.8, "centre_eV": -4.31, "lower_mark_eV": -6.2, "upper_mark_eV": -2.4}}, "states_at_the_fermi_level_per_eV_per_atom": 0.28, "mean_states_per_eV_per_atom_in_ranges_from_the_fermi_level": {"−1.5 to 0 eV": 0.36, "−0.3 to 0 eV": 0.28, "0 to 0.3 eV": 0.27, "0 to 1.5 eV": 0.27}, "shares_at_the_fermi_level_percent": {"Au 5d": 15, "Pd 4d": 12, "Ag 4d": 6, "the rest": 67}, "states_at_the_fermi_level_per_eV_per_atom_of_its_element": {"Pd 4d": 0.33, "Ag 4d": 0.04, "Au 5d": 0.085}}, "ground_state": {"method": "r²SCAN", "program": "our DFT code", "energy_above_hull_meV_per_atom": 13, "magnetic_order": "none"}, "notes_on_the_results": {"notes": ["Within 1.5 eV of the Fermi level the density of states, per eV and atom and averaged over about 0.1 eV, is highest (0.79) at the lower end of that range. Within 1.5 eV of the Fermi level it is lowest (0.25) at +1.25 eV.", "The rest of the states lies in shells that aren't named, such as most elements' outer s, or in no orbital, as between the atoms. At the Fermi level it is so large that the named shells are a poor description. Most metals' empty p shells aren't projected on, so their neighbours' counts and shares take in part of that weight.", "The remaining notes are on the crystal's structure and ground state.", "Another structure of this formula, one from Alexandria in space group P4/mmm, lies 8 meV per atom below the crystal."]}, "run_times": {"this_property": ["Our DFT code, r²SCAN single point with density of states (10 atoms, 320 k-points, 2,100-point k-mesh for the density of states): 64 s on 16 vCPUs (AMD EPYC)."]}}